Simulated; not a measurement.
{"formula": "NiGaCr4Se8", "space_group": "F-43m", "property": "refractive index and optical absorption", "method": {"name": "r²SCAN by independent particles, moved to HSE06's gap, without excitons, local fields, phonons or spin–orbit coupling", "program": "dft", "known_error": "We have no test on magnets, and in our tests on 54 other crystals with direct gaps over 1.2 eV, it missed the refractive index measured below the gap by 3% on average."}, "notes": ["HSE06 can open a false gap in a magnetic chalcogenide, pnictide or intermetallic compound of V, Cr, Fe, Co or Ni that is really a metal, or make a real gap far too wide: in one of our tests three times the measured one.", "The onsets share the error of HSE06's gap. In our tests on 44 magnetic insulators of 3d metals, HSE06 missed the measured gap, mostly an edge of absorption, by 0.7 eV on average, and was usually too wide.", "The remaining notes are on the crystal's structure and ground state.", "r²SCAN's large moments can open a gap in a chalcogenide or pnictide of Fe, Co or Ni that is really a metal, as FeSe is, though a real gap may also be over twice as wide.", "r²SCAN can choose the wrong magnetic order, or give one to a crystal that really has none."], "caution": "Some of these results are doubtful; see the notes after them.", "structure": {"cell": {"a": 10.452}, "sites": [["Ni", "4a", 0, 0, 0], ["Ga", "4c", 0.25, 0.25, 0.25], ["Cr", "16e", 0.6301, 0.6301, 0.6301], ["Se", "16e", 0.3843, 0.3843, 0.3843], ["Se", "16e", 0.8699, 0.8699, 0.8699]], "relaxed_in": "r²SCAN", "starting_structure": "a guess, made by putting other elements into another crystal's structure, and relaxing or resizing it with learned potentials"}, "values": {"refractive_index_at_long_wavelengths": 3.52, "electronic_permittivity": 12.4, "refractive_index_at_589_nm": 3.35, "abbe_number": null, "onset_of_direct_absorption_at_1_per_μm_eV": 0.85, "onset_above_band_gap_eV": 0.0, "onset_of_direct_absorption_at_10_per_μm_eV": 1.33, "direct_absorption_at_589_nm_per_μm": 20, "efficiency_of_an_ideal_solar_cell_0.5_μm_thick_by_direct_absorption_percent": 25.8}, "ground_state": {"method": "r²SCAN", "program": "dft", "energy_above_hull_meV_per_atom": 1, "magnetic_order": "antiferromagnetic"}, "notes_on_the_results": {"notes": ["Every transition is moved up by 0.43 eV, which makes the least direct gap 0.84 eV, as in HSE06. That is also its band gap.", "The transition across r²SCAN's least direct gap is weak: its Kane energy 2|p|²/m is 0.46 eV, as a mean over polarisations. That is summed over the 2 transitions within about 0.03 eV of the lowest. The first transition at that point whose mean Kane energy is 1 eV or more lies 2.07 eV higher.", "Some polarisation reaches 1 per μm at 0.84 eV, and at 1.16 eV all of them do, a spread of 0.32 eV.", "Up to 8 eV, the mean ε₂, smoothed, has peaks of 10 at 1.6 eV, 11 at 3.2 eV and 11 at 4.0 eV.", "Light of 589 nm lies above the direct gap, so the index there is the real part of a complex one, which we haven't tested and which can change fast with the wavelength. The mean index rises by 0.1424 from 656 to 486 nm, for an Abbe number of 16.6, which doesn't count, since the crystal absorbs at or near those wavelengths.", "Sunlight (AM1.5G) offers 52.4 mA/cm² above the band gap of 0.84 eV, of which a film 500 nm thick on a mirror, with no reflection at its front, absorbs 50.2. With only the radiative loss of a perfect absorber with that gap, a film's efficiency would be 25.8%. That is as uncertain as the absorption near the edge.", "The shift exceeds the gap that it corrects, so the strength of the absorption near the edge is uncertain. Where that absorption is strong, the index is uncertain too, even at long wavelengths. In a magnet one shift for all transitions is crude, and those within an ion's own shell, which colour many such crystals, are missing. Its magnetic order, with its orbitals, has less symmetry than the given structure, and so adds to any difference between polarisations. Domains, or warmth, would average that part out.", "The order of its spins splits polarisations that the given structure makes alike, so the spread of the onsets is unsure, and the birefringence may owe something to that order.", "The remaining notes are on the crystal's structure and ground state.", "In its magnetic order, a distortion strains the crystal by up to 1.8% and shifts atoms by up to 0.07 Å, which is averaged out in the structure that is given."]}, "run_times": {"this_property": ["HSE06 single point with band energies (28 atoms, 18 k-points, bands at 6 k-points, spin-polarised): 2.1 min on 32 vCPUs (AMD EPYC).", "PBEsol+U single point, 6 runs (28 atoms, 4 k-points, spin-polarised): 11 to 19 s each on 4 vCPUs (AMD EPYC), summing to 99 s.", "PBEsol+U search for the lowest filling of the orbitals (28 atoms, 4 k-points, spin-polarised, light settings): 80 s on 16 vCPUs (AMD EPYC).", "HSE06 single point with band energies (28 atoms, 18 k-points, bands at 6 k-points, spin-polarised): 13 min on 32 vCPUs (AMD EPYC).", "r²SCAN single point with independent-particle optics, 2 runs (28 atoms, 64 k-points, spin-polarised): 2.1 min (1 k-point for the optics, 84 empty bands) and 60 min (159 empty bands) on 16 vCPUs (AMD EPYC).", "Together these used 25 vCPU-hours."]}}